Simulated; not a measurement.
{"material": "amorphous Ti₀.₇Hf₀.₃O₂ on GaN", "family": "amorphous insulators on GaN and silicon carbide", "design": {"channel": "GaN", "host": "Ti", "guest": "Hf", "share": 0.3, "nitrogen": 0}, "what": "band alignment of amorphous Ti₀.₇Hf₀.₃O₂ on GaN(0001)", "method": "The line-up is the mean of 10 stacks in r²SCAN, and the insulator's edges are the median of 6 vibrating cells in dielectric-dependent PBE0. All were quenched with the learned potential PET-MAD. The channel's edges are HSE06's, with spin–orbit coupling. The code is our DFT code, but for the channel's lattice and spin–orbit shift and the permittivity, which are VASP's. The interfaces are abrupt, with no interlayer. A stack has a gap if r²SCAN gives it over 0.3 eV at its one k-point. The others are averaged in, and the barriers are unsound if they are the majority. VASP is version 6.6.1, in our patched build r9 for the channel, and our patched build r10 for the permittivity. Stacks and cells of the glass are tested by their structures, with limits of our own, and those that fail are left out of the means. A stack fails if no chain of bonds leads through its insulator, if it holds a molecule of N₂, or if it partly crystallised. A cell of the glass fails for either of the last two reasons, and also counts as partly crystallised if neighbouring cations' bond-order vectors q₆ overlap by over 0.5 on average. One with a bond between two anions is also run in r²SCAN on 2×2×2 k-points, and fails unless it has a gap of at least 0.5 eV there. Any that fail several tests are counted under only one. The method's own check against measurements was made without these tests. In 4 of the 6 cells of the glass that count, the conduction edge passes over a different number of empty levels in the snapshot than at rest, so its shift with the vibrations is partly a change of level. PET-MAD gives forces in two ways, as the gradient of its energy and by a quicker direct prediction, which needn't agree with it. The glass alone was quenched with the gradient. The stacks, and the glasses in the method's own check against measurements, were quenched with the direct forces. On average, the middles of the stacks' films are 88% as dense as the glass. The optical permittivity is from r²SCAN in VASP.", "check_against_measurements": {"summary": "Barriers for holes were compared with 18 photoemission values from three groups, mostly of simple oxides on GaN. A change of insulator within one group's values was 0.63 eV off, against 1.03 eV for predicting no change, but among the metal oxides alone it was hardly better than predicting no change. Barriers for electrons failed the same check (1.6 eV off, no better than no change), and oxynitrides, the interface's own dipole and the other properties are unchecked.", "properties": {"barrier for holes": {"bar": "missed, with an error in a change of 0.63 eV, where 0.5 was allowed and predicting no change gives 1.03", "least_change_taken_as_resolved": "0.65 eV"}}, "failed": {"barrier for electrons": "an error in a change of 1.63 eV, against a bar of 0.50 and 1.60 for predicting no change"}}, "known_limit": "Against 12 measured cases on GaN and SiC, ten of this method's conduction edges were within about 0.8 eV, as often high as low. MgO's was about 3 eV too low, and that of an oxide of Al and Ti 1.5 eV too high. So a change in the barrier for electrons between insulators was no better than predicting none.", "caveats": ["By our own rule, a cell is partly crystallised if its cations' strongest Bragg peak is over half a perfect crystal's. Glassy ones have 0.15 to 0.4 of it, and some lie between.", "The hybrid's gaps of these glasses can miss those of real films by about 2 eV either way. Silica's is 9.9 eV against a measured 8.9 (Afanas'ev and Stesmans, 2000), and MgO's barriers on GaN are 2.3 eV for holes and 0.1 for electrons, against a measured 1.2 and 2.8 (Supardan and colleagues, 2019)."], "against_photoemission": "This very pair wasn't compared. In the check's TiO₂ on GaN, the insulator's conduction edge over the channel's valence edge is 0.53 eV above one group's measured value, and the barrier for holes is 0.34 eV above one group's measured value. This design may miss by another amount.", "percent_of_stacks_with_a_gap": 100.0, "channel_gap_ev": 3.154, "values": {"electron_barrier_ev": 0.874, "hole_barrier_ev": 0.942, "insulator_gap_ev": 4.97, "density_g_cm3": 4.977, "optical_permittivity": 4.516}, "standard_errors_of_sampling": {"electron_barrier_ev": 0.07, "hole_barrier_ev": 0.084, "insulator_gap_ev": 0.092, "density_g_cm3": 0.068, "optical_permittivity": 0.079}, "tests_of_the_structures": {"stacks": {"calculated": 10, "passed": 10}, "cells_of_the_glass": {"calculated": 6, "passed": 6}}, "definitions": "The barrier for holes is the channel's valence edge less the insulator's, and that for electrons is the insulator's conduction edge less the channel's. By our own rule, the glass's valence edge passes over one filled level for every 20 anions, which in oxides usually puts it 0.2 to 0.7 eV under the highest, and with nitrogen can put it further. Its conduction edge passes over up to as many empty levels that are spread over fewer than ten atoms.", "run_times": ["r²SCAN and HSE06 on the channel's crystal in our DFT code (4 atoms): 11 s on 16 vCPUs (Intel Xeon).", "melt and quench of the insulator on the channel with PET-MAD, 10 runs (285 atoms): 932 to 2,369 s each on 16 vCPUs (AMD EPYC, Intel Xeon).", "r²SCAN relaxation of the stack in our DFT code, 10 runs (375 atoms): 422 to 1,216 s each on 16 vCPUs (AMD EPYC, Intel Xeon).", "melt, quench and vibrations of the glass with PET-MAD, on its energy's gradient, 6 runs (102 atoms): 4,078 to 4,319 s each on 4 vCPUs (AMD EPYC).", "r²SCAN relaxation of the glass in our DFT code, 6 runs (102 atoms): 180 to 432 s each on 16 vCPUs (AMD EPYC).", "levels of the glass in our DFT code, once with HSE06 and twice with dielectric-dependent PBE0, 6 runs (102 atoms): 377 to 1,117 s each on 16 vCPUs (AMD EPYC, Intel Xeon)."]}